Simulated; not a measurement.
{"formula": "NiCr2O4", "space_group": "Fd-3m", "property": "magnetic order and moments", "units": {"net spin moment": "μB per formula unit", "spin moment of Ni": "μB", "spin moment of Cr": "μB"}, "notes": ["An atom's calculated moment is the spin within a sphere whose radius is about 0.4 of its shortest bond. That isn't what is measured: in an ionic crystal it leaves out part of the ion's spin, a tenth in one test. So no difference from a measured moment is worked out.", "The measured volume is a single paper's, mostly at room temperature, and other papers' can differ from it by 1 or 2%.", "A ground state's magnetic order is among collinear orders.", "A ground state's net spin moment is of the spins alone.", "A ground state's spin moment of Ni is of the spin within an atomic sphere.", "A ground state's spin moment of Cr is of the spin within an atomic sphere.", "A hybrid's magnetic order is among a few collinear orders from r²SCAN's search.", "The starting structure is a measured one from the Crystallography Open Database, with 14 atoms in the primitive cell.", "The ground states with a U are in r²SCAN+U (U = 2.4 eV on Ni and 1 eV on Cr) and PBE+U (U = 6.2 eV on Ni and 2.8 eV on Cr).", "Each ground state has the lowest of a few collinear magnetic orders, which needn't be the real crystal's.", "A method without structure_from relaxed the crystal itself. Its time sums all of its runs on this crystal, with any search of magnetic orders. A method with structure_from starts from that ground state, whose runs its time leaves out, and so does one with relaxed_again_from, which then relaxes the crystal by its own method. Runs on elements and free atoms, which many crystals share, are mostly left out too. Machines differ, so like runs' times can differ severalfold. K-points are counted before symmetry."], "notes_on_several_methods": [{"methods": ["LDA", "AM05", "BLYP", "PBE", "PBEsol", "revPBE", "RPBE", "BEEF-vdW", "optB86b-vdW", "optB88-vdW", "PBE+D3", "rev-vdW-DF2", "revPBE+D3", "rVV10", "vdW-DF-cx", "vdW-DF2", "vdW-DF3-opt2"], "note": "The ground state's runs didn't search the filling of the open d or f shell, so a state of lower energy, perhaps with a gap, may have been missed."}], "caution": "Some of these results are doubtful; see the notes after them.", "calculated": {"the local density approximation": [{"method": "LDA", "program": "our DFT code", "qualified_as": {"magnetic order": "its energy against the other sort of order wasn't established"}, "values": {"magnetic order": "ferrimagnetic", "net spin moment": 1.0, "spin moment of Ni": 1.07, "spin moment of Cr": 1.99}, "volume_above_measured_percent": -8.3, "vCPU_hours": 1.1, "longest_run": "Our DFT code, LDA single point (14 atoms, 5×5×5 k-mesh, spin-polarised, light settings): 1.9 min on 4 vCPUs (Intel Xeon)"}], "GGAs": [{"method": "AM05", "program": "VASP 6.6.1", "qualified_as": {"magnetic order": "undecided"}, "values": {"magnetic order": "ferrimagnetic", "net spin moment": 1.0, "spin moment of Ni": 1.19, "spin moment of Cr": 2.16}, "volume_above_measured_percent": -4.3}, {"method": "BLYP", "program": "our DFT code", "qualified_as": {"magnetic order": "undecided"}, "values": {"magnetic order": "ferrimagnetic", "net spin moment": 4.0, "spin moment of Ni": 1.29, "spin moment of Cr": 2.32}, "volume_above_measured_percent": 4.4, "vCPU_hours": 1.1, "longest_run": "Our DFT code, BLYP single point (28 atoms, 64 k-points, spin-polarised, light settings): 36 s on 4 vCPUs (Intel Xeon)"}, {"method": "PBE", "program": "our DFT code", "qualified_as": {"magnetic order": "undecided"}, "values": {"magnetic order": "ferrimagnetic", "net spin moment": 4.0, "spin moment of Ni": 1.27, "spin moment of Cr": 2.29}, "volume_above_measured_percent": 0.9, "vCPU_hours": 3.5, "longest_run": "Our DFT code, PBE relaxation (28 atoms, 150 k-points, spin-polarised, 9 steps): 3.5 min on 16 vCPUs (AMD EPYC)"}, {"method": "PBEsol", "program": "our DFT code", "qualified_as": {"magnetic order": "its energy against the other sort of order wasn't established"}, "values": {"magnetic order": "ferrimagnetic", "net spin moment": 1.0, "spin moment of Ni": 1.21, "spin moment of Cr": 2.16}, "volume_above_measured_percent": -4.3, "vCPU_hours": 1.3, "longest_run": "Our DFT code, PBEsol relaxation (28 atoms, 150 k-points, spin-polarised, 13 steps): 93 s on 16 vCPUs (Intel Xeon)"}, {"method": "revPBE", "program": "our DFT code", "qualified_as": {"magnetic order": "undecided"}, "values": {"magnetic order": "ferrimagnetic", "net spin moment": 4.0, "spin moment of Ni": 1.31, "spin moment of Cr": 2.34}, "volume_above_measured_percent": 3.3, "vCPU_hours": 1.2, "longest_run": "Our DFT code, revPBE relaxation (28 atoms, 64 k-points, spin-polarised, 10 steps): 72 s on 16 vCPUs (AMD EPYC)"}, {"method": "RPBE", "program": "our DFT code", "values": {"magnetic order": "ferrimagnetic", "net spin moment": 4.0, "spin moment of Ni": 1.32, "spin moment of Cr": 2.35}, "volume_above_measured_percent": 4.2, "vCPU_hours": 1.1, "longest_run": "Our DFT code, RPBE single point (28 atoms, 64 k-points, spin-polarised, light settings): 42 s on 4 vCPUs (Intel Xeon)"}], "GGAs with dispersion forces": [{"method": "BEEF-vdW", "program": "VASP 6.6.1", "qualified_as": {"magnetic order": "undecided"}, "values": {"magnetic order": "ferrimagnetic", "net spin moment": 4.0, "spin moment of Ni": 1.34, "spin moment of Cr": 2.38}, "volume_above_measured_percent": 3.2}, {"method": "optB86b-vdW", "program": "VASP 6.6.1", "qualified_as": {"magnetic order": "undecided"}, "values": {"magnetic order": "ferrimagnetic", "net spin moment": 1.0, "spin moment of Ni": 1.26, "spin moment of Cr": 2.23}, "volume_above_measured_percent": -1.9}, {"method": "optB88-vdW", "program": "VASP 6.6.1", "qualified_as": {"magnetic order": "undecided"}, "values": {"magnetic order": "ferrimagnetic", "net spin moment": 4.0, "spin moment of Ni": 1.25, "spin moment of Cr": 2.29}, "volume_above_measured_percent": 0.1}, {"method": "PBE+D3", "program": "our DFT code", "qualified_as": {"magnetic order": "undecided"}, "caution": "Some of these results are doubtful; see the notes after them.", "values": {"magnetic order": "ferrimagnetic", "net spin moment": 1.0, "spin moment of Ni": 1.29, "spin moment of Cr": 2.25}, "volume_above_measured_percent": -0.4, "vCPU_hours": 3.8, "longest_run": "Our DFT code, PBE+D3 relaxation (14 atoms, 7×7×7 k-mesh, spin-polarised, 9 steps): 2.7 min on 16 vCPUs (AMD EPYC)"}, {"method": "rev-vdW-DF2", "program": "VASP 6.6.1", "qualified_as": {"magnetic order": "undecided"}, "values": {"magnetic order": "ferrimagnetic", "net spin moment": 1.0, "spin moment of Ni": 1.26, "spin moment of Cr": 2.23}, "volume_above_measured_percent": -1.6}, {"method": "revPBE+D3", "program": "our DFT code", "qualified_as": {"magnetic order": "undecided"}, "caution": "Some of these results are doubtful; see the notes after them.", "values": {"magnetic order": "ferrimagnetic", "net spin moment": 4.0, "spin moment of Ni": 1.28, "spin moment of Cr": 2.3}, "volume_above_measured_percent": 0.0, "vCPU_hours": 1.1, "longest_run": "Our DFT code, revPBE+D3 relaxation (14 atoms, 320 k-points, spin-polarised, 8 steps): 57 s on 16 vCPUs (Intel Xeon)"}, {"method": "rVV10", "program": "VASP 6.6.1", "qualified_as": {"magnetic order": "its energy against the other sort of order wasn't established"}, "values": {"magnetic order": "ferrimagnetic", "net spin moment": 1.0, "spin moment of Ni": 1.3, "spin moment of Cr": 2.24}, "volume_above_measured_percent": 1.8}, {"method": "vdW-DF-cx", "program": "VASP 6.6.1", "qualified_as": {"magnetic order": "undecided"}, "values": {"magnetic order": "ferrimagnetic", "net spin moment": 1.0, "spin moment of Ni": 1.25, "spin moment of Cr": 2.21}, "volume_above_measured_percent": -3.1}, {"method": "vdW-DF2", "program": "VASP 6.6.1", "qualified_as": {"magnetic order": "undecided"}, "values": {"magnetic order": "ferrimagnetic", "net spin moment": 4.0, "spin moment of Ni": 1.31, "spin moment of Cr": 2.34}, "volume_above_measured_percent": 7.1}, {"method": "vdW-DF3-opt2", "program": "VASP 6.6.1", "qualified_as": {"magnetic order": "undecided"}, "values": {"magnetic order": "ferrimagnetic", "net spin moment": 1.0, "spin moment of Ni": 1.25, "spin moment of Cr": 2.22}, "volume_above_measured_percent": -2.1}], "meta-GGAs": [{"method": "LAK", "program": "VASP 6.6.1", "qualified_as": {"magnetic order": "its energy against the other sort of order wasn't established"}, "values": {"magnetic order": "ferrimagnetic", "net spin moment": 4.0, "spin moment of Ni": 1.63, "spin moment of Cr": 2.45}, "volume_above_measured_percent": 3.5}, {"method": "MS2", "program": "VASP 6.6.1", "qualified_as": {"magnetic order": "undecided"}, "caution": "Some of these results are doubtful; see the notes after them.", "values": {"magnetic order": "ferrimagnetic", "net spin moment": 0.0, "spin moment of Ni": 1.56, "spin moment of Cr": 2.34}, "volume_above_measured_percent": -0.9, "notes_on_the_results": {"notes": ["Its relaxed structure has space group Imma.", "This order drops a symmetry axis through the Ni ions, whose partly filled d level can then take a filling of its orbitals that parallel spins may have missed. So its difference from parallel spins may not be a coupling of the spins and isn't counted as one, and the order is in doubt."]}}, {"method": "r²SCAN", "program": "our DFT code", "qualified_as": {"magnetic order": "undecided", "net spin moment": "in its own antiferromagnetic order"}, "values": {"magnetic order": "antiferromagnetic", "net spin moment": 0.0, "spin moment of Ni": 1.57, "spin moment of Cr": 2.37}, "volume_above_measured_percent": -0.8, "vCPU_hours": 5.2, "longest_run": "Our DFT code, r²SCAN relaxation (28 atoms, 36 k-points, spin-polarised, 15 steps): 2.2 min on 16 vCPUs (Intel Xeon)"}, {"method": "r²SCAN", "program": "VASP 6.6.1", "qualified_as": {"magnetic order": "undecided", "net spin moment": "in its own antiferromagnetic order"}, "values": {"magnetic order": "antiferromagnetic", "net spin moment": 0.0, "spin moment of Ni": 1.58, "spin moment of Cr": 2.37}, "volume_above_measured_percent": -0.6, "notes_on_the_results": {"notes": ["Its relaxed structure has space group I4_1md."]}}, {"method": "r²SCAN+D3", "program": "our DFT code", "qualified_as": {"magnetic order": "undecided", "net spin moment": "in its own antiferromagnetic order"}, "caution": "Some of these results are doubtful; see the notes after them.", "values": {"magnetic order": "antiferromagnetic", "net spin moment": 0.0, "spin moment of Ni": 1.58, "spin moment of Cr": 2.37}, "volume_above_measured_percent": -0.4, "vCPU_hours": 7.1, "longest_run": "Our DFT code, r²SCAN+D3 relaxation (28 atoms, 36 k-points, spin-polarised, 18 steps): 4.9 min on 16 vCPUs (Intel Xeon)"}, {"method": "r²SCAN+D4", "program": "our DFT code", "qualified_as": {"magnetic order": "undecided", "net spin moment": "in its own antiferromagnetic order"}, "values": {"magnetic order": "antiferromagnetic", "net spin moment": 0.0, "spin moment of Ni": 1.57, "spin moment of Cr": 2.37}, "volume_above_measured_percent": -0.9, "vCPU_hours": 5.5, "longest_run": "Our DFT code, r²SCAN+D4 relaxation (28 atoms, 64 k-points, spin-polarised, 11 steps): 2.8 min on 16 vCPUs (AMD EPYC)"}, {"method": "r²SCAN+rVV10", "program": "our DFT code", "qualified_as": {"magnetic order": "undecided", "net spin moment": "in its own antiferromagnetic order"}, "values": {"magnetic order": "antiferromagnetic", "net spin moment": 0.0, "spin moment of Ni": 1.57, "spin moment of Cr": 2.36}, "volume_above_measured_percent": -1.8, "vCPU_hours": 5.1, "longest_run": "Our DFT code, r²SCAN+rVV10 relaxation (28 atoms, 36 k-points, spin-polarised, 7 steps): 3.0 min on 16 vCPUs (AMD EPYC)"}], "functionals with a Hubbard U": [{"method": "PBE+U", "program": "our DFT code", "qualified_as": {"magnetic order": "undecided", "net spin moment": "in its own antiferromagnetic order"}, "caution": "Some of these results are doubtful; see the notes after them.", "values": {"magnetic order": "antiferromagnetic", "net spin moment": 0.0, "spin moment of Ni": 1.69, "spin moment of Cr": 2.48}, "volume_above_measured_percent": 4.7, "vCPU_hours": 3.0, "longest_run": "Our DFT code, PBE+U search for the lowest filling of the orbitals (14 atoms, 16 k-points, spin-polarised, light settings): 3.6 min on 4 vCPUs (Intel Xeon)", "notes_on_the_results": {"notes": ["The order that is lowest in the list has no final run to set against this one, so the pattern of the opposed spins is in doubt."]}}, {"method": "r²SCAN+U", "program": "our DFT code", "qualified_as": {"magnetic order": "undecided", "net spin moment": "in its own antiferromagnetic order"}, "caution": "Some of these results are doubtful; see the notes after them.", "values": {"magnetic order": "antiferromagnetic", "net spin moment": 0.0, "spin moment of Ni": 1.66, "spin moment of Cr": 2.45}, "volume_above_measured_percent": 0.7, "vCPU_hours": 3.6, "longest_run": "Our DFT code, r²SCAN+U search for the lowest filling of the orbitals (14 atoms, 16 k-points, spin-polarised, light settings): 5.0 min on 4 vCPUs (Intel Xeon)", "notes_on_the_results": {"notes": ["The order that is lowest in the list has no final run to set against this one, so the pattern of the opposed spins is in doubt."]}}], "hybrid functionals": [{"method": "B3LYP", "program": "our DFT code", "qualified_as": {"magnetic order": "undecided", "net spin moment": "in its own antiferromagnetic order"}, "values": {"magnetic order": "antiferromagnetic", "net spin moment": 0.0, "spin moment of Ni": 1.65, "spin moment of Cr": 2.44}, "volume_above_measured_percent": 2.8, "vCPU_hours": 16, "longest_run": "Our DFT code, B3LYP single point (28 atoms, 32 k-points, spin-polarised): 9.0 min on 16 vCPUs (AMD EPYC)"}, {"method": "HSE06", "program": "our DFT code", "qualified_as": {"magnetic order": "undecided", "net spin moment": "in its own antiferromagnetic order"}, "values": {"magnetic order": "antiferromagnetic", "net spin moment": 0.0, "spin moment of Ni": 1.68, "spin moment of Cr": 2.44}, "volume_above_measured_percent": 0.1, "vCPU_hours": 21, "longest_run": "Our DFT code, HSE06 single point (28 atoms, 32 k-points, spin-polarised): 14 min on 16 vCPUs (Intel Xeon)"}, {"method": "HSE06+D3", "program": "our DFT code", "qualified_as": {"magnetic order": "undecided", "net spin moment": "in its own antiferromagnetic order"}, "caution": "Some of these results are doubtful; see the notes after them.", "values": {"magnetic order": "antiferromagnetic", "net spin moment": 0.0, "spin moment of Ni": 1.68, "spin moment of Cr": 2.43}, "volume_above_measured_percent": -0.5, "vCPU_hours": 27, "longest_run": "Our DFT code, HSE06+D3 single point (28 atoms, 32 k-points, spin-polarised): 22 min on 16 vCPUs (Intel Xeon)"}, {"method": "HSEsol", "program": "our DFT code", "qualified_as": {"magnetic order": "undecided", "net spin moment": "in its own antiferromagnetic order"}, "values": {"magnetic order": "antiferromagnetic", "net spin moment": 0.0, "spin moment of Ni": 1.66, "spin moment of Cr": 2.41}, "volume_above_measured_percent": -3.0, "vCPU_hours": 45, "longest_run": "Our DFT code, HSEsol relaxation (28 atoms, 32 k-points, spin-polarised, 6 steps): 63 min on 16 vCPUs (Intel Xeon)"}, {"method": "PBE0", "program": "our DFT code", "qualified_as": {"magnetic order": "undecided", "net spin moment": "in its own antiferromagnetic order"}, "values": {"magnetic order": "antiferromagnetic", "net spin moment": 0.0, "spin moment of Ni": 1.68, "spin moment of Cr": 2.44}, "volume_above_measured_percent": 0.1, "vCPU_hours": 20, "longest_run": "Our DFT code, PBE0 single point (28 atoms, 32 k-points, spin-polarised): 17 min on 16 vCPUs (AMD EPYC)"}, {"method": "r²SCAN0", "program": "our DFT code", "qualified_as": {"magnetic order": "undecided", "net spin moment": "in its own antiferromagnetic order"}, "values": {"magnetic order": "antiferromagnetic", "net spin moment": 0.0, "spin moment of Ni": 1.72, "spin moment of Cr": 2.46}, "volume_above_measured_percent": -0.7, "vCPU_hours": 22, "longest_run": "Our DFT code, r²SCAN0 single point (28 atoms, 32 k-points, spin-polarised): 13 min on 32 vCPUs (Intel Xeon)"}, {"method": "r²SCANh", "program": "our DFT code", "qualified_as": {"magnetic order": "undecided", "net spin moment": "in its own antiferromagnetic order"}, "values": {"magnetic order": "antiferromagnetic", "net spin moment": 0.0, "spin moment of Ni": 1.66, "spin moment of Cr": 2.42}, "volume_above_measured_percent": -0.7, "vCPU_hours": 18, "longest_run": "Our DFT code, r²SCANh relaxation (28 atoms, 32 k-points, spin-polarised, 6 steps): 12 min on 16 vCPUs (Intel Xeon)"}]}, "without_a_value": [{"methods": ["SCAN in VASP"], "why": "Our set-up doesn't run it."}, {"methods": ["revTPSS in VASP"], "why": "It gave no result. It was stopped before it finished."}, {"methods": ["OFR2 in VASP"], "why": "Our set-up doesn't run it."}], "notes_on_the_results": {"notes_on_several_methods": [{"methods": ["PBE+D3", "revPBE+D3", "r²SCAN+D3", "HSE06+D3"], "note": "D3's coefficients change steeply with this crystal's size, which may have given it a false cell, energy, modulus or magnetic order."}, {"methods": ["r²SCAN in our DFT code", "r²SCAN+D3", "r²SCAN+D4", "r²SCAN+rVV10", "PBE+U", "r²SCAN+U", "HSEsol", "r²SCANh"], "note": "Its relaxed structure has space group Imma, to within 0.1 Å."}]}}